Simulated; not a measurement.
{"formula": "FeN", "space_group": "Pmmn", "property": "refractive index and optical absorption", "method": {"name": "r²SCAN by independent particles, moved to HSE06's gap, without excitons, local fields, phonons or spin–orbit coupling", "program": "dft", "known_error": "We have no test on magnets, and in our tests on 54 other crystals with direct gaps over 1.2 eV, it missed the refractive index measured below the gap by 3% on average."}, "notes": ["HSE06 can open a false gap in a magnetic chalcogenide, pnictide or intermetallic compound of V, Cr, Fe, Co or Ni that is really a metal, or make a real gap far too wide: in one of our tests three times the measured one.", "The onsets share the error of HSE06's gap. In our tests on 44 magnetic insulators of 3d metals, HSE06 missed the measured gap, mostly an edge of absorption, by 0.7 eV on average, and was usually too wide.", "The remaining notes are on the crystal's structure and ground state.", "r²SCAN can choose the wrong magnetic order, or give one to a crystal that really has none."], "caution": "Some of these results are doubtful; see the notes after them.", "structure": {"origin_choice": 2, "cell": {"a": 3.207, "b": 9.729, "c": 4.514}, "sites": [["Fe", "2a", 0.25, 0.25, 0.086], ["Fe", "4e", 0.25, 0.5999, 0.4229], ["N", "2b", 0.25, 0.75, 0.1518], ["N", "4e", 0.25, 0.0939, 0.3389]], "relaxed_in": "r²SCAN", "starting_structure": "a calculated one from the Alexandria database"}, "values": {"refractive_index_at_long_wavelengths": 3.53, "electronic_permittivity": 12.5, "refractive_index_at_589_nm": 5.14, "refractive_index_at_589_nm_by_polarisation": {"along a": 5.57, "along b": 5.44, "along c": 4.39}, "birefringence_at_long_wavelengths": 0.535, "birefringence_at_589_nm": 1.483, "abbe_number": null, "onset_of_direct_absorption_at_1_per_μm_eV": 2.04, "onset_above_band_gap_eV": 0.26, "onset_of_direct_absorption_at_10_per_μm_eV": 2.13, "direct_absorption_at_589_nm_per_μm": 7.7, "efficiency_of_an_ideal_solar_cell_0.5_μm_thick_by_direct_absorption_percent": 18.4}, "ground_state": {"method": "r²SCAN", "program": "dft", "energy_above_hull_meV_per_atom": 96, "magnetic_order": "antiferromagnetic"}, "notes_on_the_results": {"notes": ["Every transition is moved up by 1.47 eV, which makes the least direct gap 2.04 eV, as in HSE06. The band gap in HSE06 is 1.78 eV, and without phonons nothing is absorbed between the two.", "The transition across r²SCAN's least direct gap is weak: its Kane energy 2|p|²/m is 0.25 eV, as a mean over polarisations (0.43 along a, 0.32 along b and 0.00 along c). No transition at that point up to 3.0 eV higher has a mean Kane energy of 1 eV. But absorption is strong just above that gap, so the transition across the least direct gap doesn't describe the edge.", "The polarisations' onsets lie close together: their spread, from where one reaches 1 per μm to where all do, is 0.06 eV.", "Up to 9 eV, the mean ε₂, smoothed by 0.1 eV, has a peak of 17 at 3.5 eV.", "Light of 589 nm lies above the direct gap, so the index there is the real part of a complex one, which we haven't tested and which can change fast with the wavelength. The mean index doesn't rise from 656 nm to 486, where it is 4.38 and 4.28, so it has no Abbe number.", "The mean indices, the absorption, its onsets and the efficiency are from n and k averaged over the three principal polarisations, whose permittivities are the eigenvalues of the complex tensor. The electronic permittivity is the mean of those eigenvalues in the static limit, and so needn't be the mean index squared. At 589 nm the three polarisations have indices of 4.39, 5.14 and 5.87, and coefficients 4πk/λ of 1.0, 1.6 and 20 per μm. The calculated state has less symmetry than the space group, so the principal polarisations aren't those that the space group singles out, and this spectrum is that of one domain. Where the polarisations differ much, a real film or powder can be far from their mean, depending on its grains' size and orientation.", "Sunlight (AM1.5G) offers 20.3 mA/cm² above the band gap of 1.78 eV, of which a film 500 nm thick on a mirror, with no reflection at its front, absorbs 13.6 by direct transitions. With only the radiative loss of a perfect absorber with that gap, a film's efficiency would be 18.4%. That is as uncertain as the absorption near the edge.", "The shift exceeds the gap that it corrects, so the strength of the absorption near the edge is uncertain. Where that absorption is strong, the index is uncertain too, even at long wavelengths. In a magnet one shift for all transitions is crude, and those within an ion's own shell, which colour many such crystals, are missing. Its magnetic order, with its orbitals, has less symmetry than the given structure, and so adds to any difference between polarisations. Domains, or warmth, would average that part out.", "The order of its spins splits polarisations that the given structure makes alike, so the spread of the onsets is unsure, and the birefringence may owe something to that order.", "The remaining notes are on the crystal's structure and ground state.", "The crystal lies 96 meV per atom above another structure of this formula, a measured one (COD 1535284) in space group F-43m.", "In its magnetic order, a distortion strains the crystal by up to 0.5% and shifts atoms by up to 0.04 Å, which is averaged out in the structure that is given.", "Without a U, the gap in r²SCAN of a compound with moments on an open d shell can be several times too narrow."]}, "run_times": {"this_property": ["HSE06 single point with band energies (24 atoms, 30 k-points, bands at 9 k-points, spin-polarised): 62 s on 16 vCPUs (Intel Xeon).", "r²SCAN single point with independent-particle optics (24 atoms, 135 k-points, 251 bands, k·p interpolation between the k-points, spin-polarised): 1.9 min on 16 vCPUs (AMD EPYC).", "r²SCAN single point with independent-particle optics (24 atoms, 135 k-points, 1 k-point for the optics, 90 empty bands, spin-polarised): 1.8 min on 16 vCPUs (Intel Xeon).", "Together these used 75 vCPU-minutes."]}}